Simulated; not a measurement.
{"formula": "Rh3Ir2Pt4", "space_group": "C2/m", "property": "Mössbauer parameters", "of": {"nucleus": "193Ir"}, "method": {"name": "r²SCAN", "program": "dft", "known_error": "These runs use's own PAW data, which differ from the ground state's."}, "notes": ["Spin–orbit coupling is left out, which can move the gradients at and beside Ir and Pt. In our tests it moved some heavy elements' by next to nothing, and Bi's in Bi₂Se₃ by over half."], "structure": {"cell": {"a": 11.603, "b": 3.866, "c": 6.137, "beta": 108.31}, "sites": [["Rh", "2a", 0, 0, 0], ["Rh", "4i", 0.1126, 0, 0.676], ["Ir", "4i", 0.3325, 0, 0.0032], ["Pt", "4i", 0.2223, 0, 0.3281], ["Pt", "4i", 0.4472, 0, 0.6718]], "relaxed_in": "r²SCAN", "starting_structure": "a calculated one from the Alexandria database"}, "values": {"sites": {"Ir": {"isomer_shift_mm_per_s": 0.03, "quadrupole_splitting_mm_per_s": -0.07, "Vzz_1e21_V_per_m2": -0.44, "asymmetry": 0.34, "Vzz_axis": "towards a neighbouring Pt"}}}, "ground_state": {"method": "r²SCAN", "program": "dft", "energy_above_hull_meV_per_atom": 38, "magnetic_order": "none"}, "notes_on_the_results": {"notes": ["The parameters are for atoms at rest. Velocities are for the γ ray of 73 keV. The splitting has the sign of eQVzz, for the ground level's tabulated quadrupole moment Q of +751 mb (Stone, IAEA, INDC(NDS)-0833, 2021).", "At Ir, a coarser mesh of k-points changes the quadrupole splitting by 0.01 mm/s.", "By Löwdin's projections in the DFT code, Ir's d orbitals hold 7.84 electrons, and dxy + dx²−y² − (dxz + dyz)/2 − dz² is −0.01, with z along the axis of Vzz. These counts move charge from anions to cations, so they compare only between sites with like neighbours, and to about 0.03 electron. A positive imbalance makes Vzz more positive, but uneven p orbitals, which aren't counted, often outweigh it.", "The isomer shift is against Ir metal, from the density at the nucleus by a straight line that is fitted to the measured shifts of 7 sites. So few sites make the known error itself unsure, and five of them are complex ions, which we calculated in salts of our own choice."]}, "run_times": {"this_property": ["r²SCAN single point with electric field gradients (9 atoms, 3,240 k-points): 41 s on 16 vCPUs (Intel Xeon).", "r²SCAN single point with electric field gradients on a coarser k-mesh as a check (9 atoms, 1,617 k-points): 57 s on 16 vCPUs (Intel Xeon).", "r²SCAN single point (9 atoms, 784 k-points): 23 s on 16 vCPUs (AMD EPYC).", "Together these used 32 vCPU-minutes."]}}